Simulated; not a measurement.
{"subject": "Diffusion of Rh along the Σ9 (114)[1-10] symmetric tilt boundary of Mo (bcc)", "series": ["Solutes and the host's own atoms diffusing along the Σ9 (114)[1-10] symmetric tilt boundary of Mo (bcc), in which the moving element changes", "Diffusion of Rh along grain boundaries of Mo (bcc), in which the boundary changes", "Diffusion of Rh along the Σ9 (114)[1-10] symmetric tilt boundary of metals, in which the host changes"], "method": "Plane-wave PAW r²SCAN, at a cutoff of 450 eV, with no spin–orbit coupling, zero-point energy, tunnelling or entropy. The periodic cell has 144 sites and one defect, 8.9 Å from its images. Its size is fixed, as are the atoms at its second boundary, 13.6 Å away. The perfect crystal's cell has 128 sites, and meshes that are about as dense. A learned potential proposed the defect's forms and the hops between them, some of several atoms at once, within about 4.5 Å of the boundary. An optimiser of ours then relaxed on r²SCAN's forces the forms that might be lowest, and the forms and saddles of the lowest routes, aiming at 0.03 eV/Å, on 5 k-points and with a Gaussian smearing of 0.25 eV. Those runs had no spin. It passed by those of the host's hops that the potential, corrected by the case's DFT results, put about 0.3 eV or more under their route's top. Hops in which atoms pass from site to site in a ring round the cell were left out. Each relaxed hop was traced from end to end, in steps that move no atom by more than about 1 Å, so a short one may have no points but its ends and its top. No frequencies were calculated. Each energy is a single point on 24 k-points, with a search for lower electronic states, extrapolated from a smearing of 0.15 eV. There the program solves a few k-points and interpolates to the rest, and the search's trials take a coarser mesh. The other methods are such single points on r²SCAN's deciding structures, on 24 k-points, scaled to their own volume of Mo: PBEsol (360 eV, lengths × 0.9932) and RPBE (360 eV, lengths × 1.008). Lengths, charges and moments are r²SCAN's. A route is a chain of hops that carries Rh on without end, at least partly along the named direction, and its migration barrier is its highest point over that defect's lowest form. A guest and its vacancy or extra atom travel together, within about half the cell's width, so routes on which they part are left out. Each activation energy counts from the lowest state in its own cell, so where the boundary binds the mover it can have a higher one than the crystal and still carry more. An activation energy adds the cost of forming that defect from the lowest state of Rh in the same cell, with the host's atoms taken from or given to the perfect crystal.", "known_errors": "In random cases without a gap, a second search, twice as hard and on another potential, changed the easiest direction's value by 0.03 eV on average (2% of the mean value), and by over 0.1 eV in 4 of 32, and the other direction's by 0.02 eV on average (1% of the mean value), and by over 0.1 eV in 3 of 32. In tests, mostly of metals' grain boundaries, a new search in a cell of about twice the area changed the easiest direction's value by 0.15 eV on average (8% of the mean value), and by over 0.1 eV in 7 of 12, and the other direction's by 0.13 eV on average (6% of the mean value), and by over 0.1 eV in 3 of 11. One ordered boundary or interface at 0 K isn't a real one, which is more disordered and has many routes.", "lab_check": "This sort missed its lab check, of activation energies in metals. Differences between guests in one metal were off by 0.41 eV, or 148% of their measured size. Differences between metals' self-diffusion were off by 0.50 eV, or 54% of their measured size. Most guests' measurements are of the triple product, which includes segregation, and were compared with the route's top over the guest in the perfect crystal. The median of three of our higher-energy boundaries stood for a polycrystal. Each was taken in its easiest direction, though a real polycrystal needs the harder ones too.", "clean_boundary": {"method": "r²SCAN", "crystal": "bcc", "sigma": 9, "disorientation_deg": 38.94, "energy_J_m2": 2.092, "excess_volume_A": 0.28, "work_of_separation_J_m2": 4.62, "roomiest_hole_radius_A": 2.16, "roomiest_hole_radius_in_the_bulk_A": 1.76, "repeat_in_coincidence_cells": 1, "found_by": "A search of 4,079 trials on interatomic potentials, ranked by the learned PET-MAD, varied the grains' slide, the boundary's number of atoms and its repeat, at the crystal's composition. r²SCAN relaxed the lowest candidates, and this is the lowest of those that ended soundly, or the simplest that ties with it."}, "doubts": ["Some of these results are doubtful; see the notes after them."], "in_the_perfect_crystal": [{"defect": "Rh on a site", "searched": {"PET-MAD": {"starts": 5, "forms": 1}, "r²SCAN": {"forms": 1}}, "forms": [{"form": "A", "Rh": {"neighbours_A": {"Mo": [2.76, 2.76, 2.76, 2.76, 2.77, 2.77, 2.77, 2.77, 3.1, 3.1, 3.1, 3.11, 3.11, 3.11]}, "next_atom_beyond_those_A": 4.45, "Voronoi_volume_A3": 15.9, "from_the_nearest_Mo_site_A": 0.0, "Bader_charge_e": -0.96}, "over_the_lowest_form_eV": {"r²SCAN": 0.0}}], "lowest_form_over_the_lowest_state_of_Rh_here_eV": {"r²SCAN": 0.0, "PBEsol": 0.0, "RPBE": 0.0}}, {"defect": "Rh in place of Mo, with one Mo vacancy", "searched": {"PET-MAD": {"starts": 25, "forms": 6, "paths": 15}, "r²SCAN": {"forms": 2, "paths": 2, "further_tops_looked_at": 1}}, "forms": [{"form": "A", "Rh": {"neighbours_A": {"Mo": [2.73, 2.73, 2.73, 2.75, 2.76, 2.76, 2.76, 3.07, 3.08, 3.08, 3.13, 3.13, 3.13]}, "next_atom_beyond_those_A": 4.41, "Voronoi_volume_A3": 17.2, "from_the_nearest_Mo_site_A": 0.03, "Bader_charge_e": -0.92}, "emptiest_Mo_site_before_it_was_emptied": {"neighbours_A": {"Mo": [2.73, 2.73, 2.73, 2.73, 2.73, 2.73, 2.73, 2.73, 3.15, 3.15, 3.15, 3.15, 3.15, 3.15]}, "next_atom_beyond_those_A": 4.46, "Voronoi_volume_A3": 15.6}, "nearest_atom_to_that_site_now_A": 2.67, "Rh_to_that_A": 2.7, "over_the_lowest_form_eV": {"r²SCAN": 0.0}}, {"form": "B", "Rh": {"neighbours_A": {"Mo": [2.73, 2.73, 2.73, 2.73, 2.78, 2.78, 2.78, 2.78, 3.1, 3.1, 3.1, 3.11, 3.16]}, "next_atom_beyond_those_A": 4.4, "Voronoi_volume_A3": 16.2, "from_the_nearest_Mo_site_A": 0.03, "Bader_charge_e": -1.03}, "emptiest_Mo_site_before_it_was_emptied": {"neighbours_A": {"Mo": [2.73, 2.73, 2.73, 2.73, 2.73, 2.73, 2.73, 2.73, 3.15, 3.15, 3.15, 3.15, 3.15, 3.15]}, "next_atom_beyond_those_A": 4.46, "Voronoi_volume_A3": 15.6}, "nearest_atom_to_that_site_now_A": 2.71, "Rh_to_that_A": 3.12, "over_the_lowest_form_eV": {"r²SCAN": 0.4}}], "lowest_form_over_the_lowest_state_of_Rh_here_eV": {"r²SCAN": 2.57, "PBEsol": 2.52, "RPBE": 2.31}, "main_hops": [{"hop": 1, "between_forms": ["A", "A"], "atoms_that_move_A": [["Rh", 2.67]], "Rh_at_the_top": {"neighbours_A": {"Mo": [2.66, 2.66, 2.66, 2.66, 2.66, 2.66]}, "next_atom_beyond_those_A": 3.35, "Voronoi_volume_A3": 19.1, "Bader_charge_e": -0.73}, "top_over_its_two_ends_eV": {"r²SCAN": [0.95, 0.95]}, "top_over_the_lowest_form_eV": {"r²SCAN": 0.95}}, {"hop": 2, "between_forms": ["A", "B"], "atoms_that_move_A": [["Mo", 2.66]], "Mo_at_the_top": {"neighbours_A": {"Mo": [2.63, 2.63, 2.67, 2.68, 2.73], "Rh": [2.64]}, "next_atom_beyond_those_A": 3.27, "Voronoi_volume_A3": 19.2, "Bader_charge_e": 0.23}, "top_over_its_two_ends_eV": {"r²SCAN": [1.31, 0.91]}, "top_over_the_lowest_form_eV": {"r²SCAN": 1.31}}], "lowest_route_in_any_direction": {"hops_in_a_repeat": 5, "repeat_A": 2.74, "highest_hop": 2, "migration_barrier_eV": {"r²SCAN": 1.31, "PBEsol": 1.18, "RPBE": 1.15}}}, {"defect": "Rh as an interstitial, or on a site beside an interstitial Mo atom", "not_calculated": "The learned potential put this defect's forms, and any routes that it found, over 1 eV above another's."}], "at_the_boundary": [{"defect": "Rh on a site", "searched": {"PET-MAD": {"starts": 28, "forms": 13}, "r²SCAN": {"forms": 2}}, "forms": [{"form": "A", "Rh": {"height_A": 0.08, "neighbours_A": {"Mo": [2.51, 2.56, 2.67, 2.67, 2.68, 2.68, 2.72, 2.92, 2.93, 2.96, 2.96]}, "next_atom_beyond_those_A": 4.18, "Voronoi_volume_A3": 14.8, "from_the_nearest_Mo_site_A": 0.03, "Bader_charge_e": -1.17}, "over_the_lowest_form_eV": {"r²SCAN": 0.0}}, {"form": "B", "Rh": {"height_A": 0.12, "neighbours_A": {"Mo": [2.52, 2.55, 2.67, 2.67, 2.67, 2.67, 2.72, 2.91, 2.94, 2.95, 2.96]}, "next_atom_beyond_those_A": 4.19, "Voronoi_volume_A3": 14.8, "from_the_nearest_Mo_site_A": 0.05, "Bader_charge_e": -1.17}, "over_the_lowest_form_eV": {"r²SCAN": 0.02}}], "lowest_form_over_the_lowest_state_of_Rh_here_eV": {"r²SCAN": 0.0, "PBEsol": 0.0, "RPBE": 0.0}}, {"defect": "Rh in place of Mo, with one Mo vacancy", "searched": {"PET-MAD": {"starts": 284, "forms": 281, "paths": 331}, "r²SCAN": {"forms": 22, "paths": 10, "further_tops_looked_at": 11}}, "forms": [{"form": "A", "Rh": {"height_A": 0.08, "neighbours_A": {"Mo": [2.55, 2.58, 2.65, 2.65, 2.67, 2.67, 2.73, 2.89, 2.9, 2.93, 2.93]}, "next_atom_beyond_those_A": 4.18, "Voronoi_volume_A3": 14.7, "from_the_nearest_Mo_site_A": 0.02, "Bader_charge_e": -1.17}, "emptiest_Mo_site_before_it_was_emptied": {"height_A": 1.26, "neighbours_A": {"Mo": [2.64, 2.64, 2.67, 2.67, 2.67, 2.67, 2.73, 3.07, 3.14, 3.19, 3.19, 3.38, 3.38]}, "next_atom_beyond_those_A": 4.15, "Voronoi_volume_A3": 16.3}, "nearest_atom_to_that_site_now_A": 1.51, "Rh_to_that_A": 6.22, "host_atoms_well_off_their_sites": 1, "over_the_lowest_form_eV": {"r²SCAN": 0.0}}, {"form": "B", "Rh": {"height_A": 0.12, "neighbours_A": {"Mo": [2.56, 2.57, 2.65, 2.65, 2.67, 2.67, 2.73, 2.88, 2.9, 2.93, 2.93]}, "next_atom_beyond_those_A": 4.2, "Voronoi_volume_A3": 14.7, "from_the_nearest_Mo_site_A": 0.05, "Bader_charge_e": -1.17}, "emptiest_Mo_site_before_it_was_emptied": {"height_A": 1.47, "neighbours_A": {"Mo": [2.63, 2.64, 2.67, 2.67, 2.68, 2.68, 2.73, 2.85, 3.07, 3.17, 3.17, 3.29, 3.29]}, "next_atom_beyond_those_A": 4.32, "Voronoi_volume_A3": 15.7}, "nearest_atom_to_that_site_now_A": 1.67, "Rh_to_that_A": 6.3, "host_atoms_well_off_their_sites": 1, "over_the_lowest_form_eV": {"r²SCAN": 0.01}}, {"form": "C", "Rh": {"height_A": 0.01, "neighbours_A": {"Mo": [2.46, 2.56, 2.61, 2.64, 2.69, 2.71, 2.82, 2.94, 3.01, 3.04, 3.08]}, "next_atom_beyond_those_A": 4.01, "Voronoi_volume_A3": 15.4, "from_the_nearest_Mo_site_A": 0.11, "Bader_charge_e": -1.1}, "emptiest_Mo_site_before_it_was_emptied": {"height_A": 1.94, "neighbours_A": {"Mo": [2.55, 2.64, 2.66, 2.7, 2.7, 2.79, 3.1, 3.1, 3.13, 3.19, 3.19, 3.21, 3.21]}, "next_atom_beyond_those_A": 4.03, "Voronoi_volume_A3": 16.7}, "nearest_atom_to_that_site_now_A": 1.53, "Rh_to_that_A": 4.26, "host_atoms_well_off_their_sites": 1, "over_the_lowest_form_eV": {"r²SCAN": 0.04}}, {"form": "D", "Rh": {"height_A": 1.45, "neighbours_A": {"Mo": [2.55, 2.59, 2.62, 2.67, 2.68, 2.73, 2.91, 2.94, 3.03, 3.14]}, "next_atom_beyond_those_A": 3.27, "Voronoi_volume_A3": 16.3, "from_the_nearest_Mo_site_A": 0.07, "Bader_charge_e": -1.03}, "emptiest_Mo_site_before_it_was_emptied": {"height_A": 0.08, "neighbours_A": {"Mo": [2.55, 2.6, 2.64, 2.67, 2.67, 2.67, 2.67, 2.96, 2.97, 3.07, 3.07]}, "next_atom_beyond_those_A": 4.21, "Voronoi_volume_A3": 15.1}, "nearest_atom_to_that_site_now_A": 2.25, "Rh_to_that_A": 2.6, "over_the_lowest_form_eV": {"r²SCAN": 0.18}}, {"form": "E", "Rh": {"height_A": 1.54, "neighbours_A": {"Mo": [2.54, 2.58, 2.63, 2.64, 2.67, 2.68, 2.7, 2.95, 3.07, 3.11]}, "next_atom_beyond_those_A": 3.46, "Voronoi_volume_A3": 15.8, "from_the_nearest_Mo_site_A": 0.09, "Bader_charge_e": -1.07}, "emptiest_Mo_site_before_it_was_emptied": {"height_A": 1.47, "neighbours_A": {"Mo": [2.63, 2.64, 2.67, 2.67, 2.68, 2.68, 2.73, 2.85, 3.07, 3.17, 3.17, 3.29, 3.29]}, "next_atom_beyond_those_A": 4.32, "Voronoi_volume_A3": 15.7}, "nearest_atom_to_that_site_now_A": 1.61, "Rh_to_that_A": 5.21, "host_atoms_well_off_their_sites": 1, "over_the_lowest_form_eV": {"r²SCAN": 0.27}}, {"form": "F", "Rh": {"height_A": 0.16, "neighbours_A": {"Mo": [2.52, 2.55, 2.55, 2.66, 2.69, 2.7, 2.79, 2.94, 2.95, 3.03]}, "next_atom_beyond_those_A": 4.04, "Voronoi_volume_A3": 15.9, "from_the_nearest_Mo_site_A": 0.09, "Bader_charge_e": -1.13}, "emptiest_Mo_site_before_it_was_emptied": {"height_A": 1.47, "neighbours_A": {"Mo": [2.63, 2.64, 2.67, 2.67, 2.68, 2.68, 2.73, 2.85, 3.07, 3.17, 3.17, 3.29, 3.29]}, "next_atom_beyond_those_A": 4.32, "Voronoi_volume_A3": 15.7}, "nearest_atom_to_that_site_now_A": 2.41, "Rh_to_that_A": 2.6, "over_the_lowest_form_eV": {"r²SCAN": 0.35}}, {"form": "G", "Rh": {"height_A": 1.41, "neighbours_A": {"Mo": [2.53, 2.71, 2.72, 2.81, 2.82, 2.84, 2.84, 2.98, 2.98]}, "next_atom_beyond_those_A": 3.38, "Voronoi_volume_A3": 18.0, "from_the_nearest_Mo_site_A": 1.21, "Bader_charge_e": -0.84}, "emptiest_Mo_site_before_it_was_emptied": {"height_A": 2.09, "neighbours_A": {"Mo": [2.6, 2.64, 2.72, 2.73, 2.73, 2.8, 2.89, 2.89, 3.12, 3.12, 3.16, 3.17, 3.17]}, "next_atom_beyond_those_A": 4.03, "Voronoi_volume_A3": 16.2}, "nearest_atom_to_that_site_now_A": 1.51, "Rh_to_that_A": 1.51, "over_the_lowest_form_eV": {"r²SCAN": 0.37}}, {"form": "H", "Rh": {"height_A": 1.58, "neighbours_A": {"Mo": [2.47, 2.63, 2.63, 2.68, 2.68, 2.75, 2.79, 2.82, 2.94, 2.94, 2.98]}, "next_atom_beyond_those_A": 3.74, "Voronoi_volume_A3": 15.1, "from_the_nearest_Mo_site_A": 0.33, "Bader_charge_e": -1.05}, "emptiest_Mo_site_before_it_was_emptied": {"height_A": 0.08, "neighbours_A": {"Mo": [2.55, 2.6, 2.64, 2.67, 2.67, 2.67, 2.67, 2.96, 2.97, 3.07, 3.07]}, "next_atom_beyond_those_A": 4.21, "Voronoi_volume_A3": 15.1}, "nearest_atom_to_that_site_now_A": 2.15, "Rh_to_that_A": 4.77, "over_the_lowest_form_eV": {"r²SCAN": 0.56}}, {"form": "I", "Rh": {"height_A": 2.1, "neighbours_A": {"Mo": [2.58, 2.64, 2.7, 2.78, 2.78, 2.85, 3.02, 3.02, 3.1, 3.12, 3.12, 3.13, 3.13]}, "next_atom_beyond_those_A": 4.0, "Voronoi_volume_A3": 16.8, "from_the_nearest_Mo_site_A": 0.01, "Bader_charge_e": -0.91}, "emptiest_Mo_site_before_it_was_emptied": {"height_A": 1.47, "neighbours_A": {"Mo": [2.63, 2.64, 2.67, 2.67, 2.68, 2.68, 2.73, 2.85, 3.07, 3.17, 3.17, 3.29, 3.29]}, "next_atom_beyond_those_A": 4.32, "Voronoi_volume_A3": 15.7}, "nearest_atom_to_that_site_now_A": 1.72, "Rh_to_that_A": 5.18, "host_atoms_well_off_their_sites": 1, "over_the_lowest_form_eV": {"r²SCAN": 0.76}}, {"form": "J", "Rh": {"height_A": 2.19, "neighbours_A": {"Mo": [2.51, 2.62, 2.67, 2.68, 2.68, 2.84, 3.01, 3.03, 3.05, 3.15, 3.23, 3.25, 3.31]}, "next_atom_beyond_those_A": 4.08, "Voronoi_volume_A3": 16.5, "from_the_nearest_Mo_site_A": 0.14, "Bader_charge_e": -0.95}, "emptiest_Mo_site_before_it_was_emptied": {"height_A": 0.08, "neighbours_A": {"Mo": [2.55, 2.6, 2.64, 2.67, 2.67, 2.67, 2.67, 2.96, 2.97, 3.07, 3.07]}, "next_atom_beyond_those_A": 4.21, "Voronoi_volume_A3": 15.1}, "nearest_atom_to_that_site_now_A": 2.21, "Rh_to_that_A": 4.42, "over_the_lowest_form_eV": {"r²SCAN": 0.76}}], "lowest_form_over_the_lowest_state_of_Rh_here_eV": {"r²SCAN": 1.57, "PBEsol": 1.53, "RPBE": 1.45}, "main_hops": [{"hop": 1, "between_forms": ["F", "D"], "atoms_that_move_A": [["Rh", 2.54]], "Rh_at_the_top": {"height_A": 0.72, "neighbours_A": {"Mo": [2.42, 2.5, 2.54, 2.74, 2.78, 2.99, 3.06]}, "next_atom_beyond_those_A": 3.13, "Voronoi_volume_A3": 17.2, "Bader_charge_e": -0.96}, "top_over_its_two_ends_eV": {"r²SCAN": [0.89, 1.06]}, "top_over_the_lowest_form_eV": {"r²SCAN": 1.24}}, {"hop": 2, "between_forms": ["one that isn't listed", "one that isn't listed"], "atoms_that_move_A": [["Mo", 2.26]], "Mo_at_the_top": {"height_A": 0.85, "neighbours_A": {"Mo": [2.4, 2.48, 2.64, 2.77, 2.77, 2.99]}, "next_atom_beyond_those_A": 3.14, "Voronoi_volume_A3": 17.8, "Bader_charge_e": -0.1}, "top_over_the_lowest_form_eV": {"r²SCAN": 1.24}}, {"hop": 3, "between_forms": ["H", "E"], "atoms_that_move_A": [["Mo", 2.3], ["Mo", 1.21]], "Mo_at_the_top": {"height_A": 0.9, "neighbours_A": {"Mo": [2.44, 2.45, 2.61, 2.77, 2.78, 3.0, 3.02]}, "next_atom_beyond_those_A": 3.18, "Voronoi_volume_A3": 17.4, "Bader_charge_e": -0.13}, "top_over_its_two_ends_eV": {"r²SCAN": [0.73, 1.02]}, "top_over_the_lowest_form_eV": {"r²SCAN": 1.3}}, {"hop": 4, "between_forms": ["G", "J"], "atoms_that_move_A": [["Mo", 2.39], ["Rh", 1.64]], "Rh_at_the_top": {"height_A": 1.99, "neighbours_A": {"Mo": [2.59, 2.63, 2.79, 2.86, 2.88, 2.9, 2.91, 2.97, 3.12, 3.25]}, "next_atom_beyond_those_A": 3.28, "Voronoi_volume_A3": 18.1, "Bader_charge_e": -0.81}, "top_over_its_two_ends_eV": {"r²SCAN": [1.33, 0.95]}, "top_over_the_lowest_form_eV": {"r²SCAN": 1.71}}, {"hop": 5, "between_forms": ["J", "I"], "atoms_that_move_A": [["Mo", 2.41], ["Mo", 1.29]], "Mo_at_the_top": {"height_A": 0.85, "neighbours_A": {"Mo": [2.41, 2.48, 2.6, 2.65, 2.89, 2.99]}, "next_atom_beyond_those_A": 3.13, "Voronoi_volume_A3": 17.8, "Bader_charge_e": -0.1}, "top_over_its_two_ends_eV": {"r²SCAN": [1.01, 1.01]}, "top_over_the_lowest_form_eV": {"r²SCAN": 1.78}}], "lowest_route_along_[1-10]": {"hops_in_a_repeat": 14, "repeat_A": {"[1-10]": 4.46, "[22-1]": 0.0}, "highest_hop": 3, "migration_barrier_eV": {"r²SCAN": 1.3, "PBEsol": 1.19, "RPBE": 1.18}}, "lowest_route_along_[22-1]": {"hops_in_a_repeat": 21, "repeat_A": {"[1-10]": 2.23, "[22-1]": 4.73}, "highest_hop": 5, "migration_barrier_eV": {"r²SCAN": 1.78, "PBEsol": 1.71, "RPBE": 1.62}}}, {"defect": "Rh as an interstitial, or on a site beside an interstitial Mo atom", "searched": {"PET-MAD": {"starts": 197, "forms": 110, "paths": 899}, "r²SCAN": {"forms": 12, "paths": 7, "further_tops_looked_at": 93}}, "forms": [{"form": "A", "Rh": {"height_A": 0.1, "neighbours_A": {"Mo": [2.35, 2.51, 2.53, 2.59, 2.6, 2.61, 2.75]}, "next_atom_beyond_those_A": 3.3, "Voronoi_volume_A3": 15.4, "from_the_nearest_Mo_site_A": 1.31, "Bader_charge_e": -0.92}, "host_atoms_well_off_their_sites": 1, "over_the_lowest_form_eV": {"r²SCAN": 0.0}}, {"form": "B", "Rh": {"height_A": 0.1, "neighbours_A": {"Mo": [2.35, 2.52, 2.52, 2.59, 2.59, 2.61, 2.75]}, "next_atom_beyond_those_A": 3.3, "Voronoi_volume_A3": 15.4, "from_the_nearest_Mo_site_A": 1.32, "Bader_charge_e": -0.92}, "host_atoms_well_off_their_sites": 1, "over_the_lowest_form_eV": {"r²SCAN": 0.02}}, {"form": "C", "Rh": {"height_A": 0.09, "neighbours_A": {"Mo": [2.35, 2.52, 2.52, 2.59, 2.59, 2.6, 2.74]}, "next_atom_beyond_those_A": 3.3, "Voronoi_volume_A3": 15.3, "from_the_nearest_Mo_site_A": 1.32, "Bader_charge_e": -0.92}, "host_atoms_well_off_their_sites": 1, "over_the_lowest_form_eV": {"r²SCAN": 0.02}}, {"form": "D", "Rh": {"height_A": 1.29, "neighbours_A": {"Mo": [2.28, 2.45, 2.56, 2.56, 2.69, 2.7, 2.79]}, "next_atom_beyond_those_A": 3.05, "Voronoi_volume_A3": 14.9, "from_the_nearest_Mo_site_A": 0.99, "Bader_charge_e": -1.0}, "Mo_atom_farthest_off_a_site": {"height_A": 0.99, "neighbours_A": {"Rh": [2.28], "Mo": [2.49, 2.57, 2.57, 2.7, 2.79, 2.82]}, "next_atom_beyond_those_A": 3.1, "Voronoi_volume_A3": 15.3, "from_the_nearest_Mo_site_A": 1.29}, "Rh_to_that_A": 2.28, "host_atoms_well_off_their_sites": 1, "over_the_lowest_form_eV": {"r²SCAN": 1.07}}, {"form": "E", "Rh": {"height_A": 0.06, "neighbours_A": {"Mo": [2.52, 2.64, 2.7, 2.7, 2.7, 2.7, 2.72, 3.05, 3.05, 3.06, 3.08, 3.14]}, "next_atom_beyond_those_A": 4.13, "Voronoi_volume_A3": 15.6, "from_the_nearest_Mo_site_A": 0.03, "Bader_charge_e": -1.1}, "Mo_atom_farthest_off_a_site": {"height_A": 1.08, "neighbours_A": {"Mo": [2.29, 2.55, 2.55, 2.57, 2.58, 2.62]}, "next_atom_beyond_those_A": 3.01, "Voronoi_volume_A3": 15.0, "from_the_nearest_Mo_site_A": 1.42}, "Rh_to_that_A": 3.14, "host_atoms_well_off_their_sites": 2, "over_the_lowest_form_eV": {"r²SCAN": 1.68}}], "lowest_form_over_the_lowest_state_of_Rh_here_eV": {"r²SCAN": 0.72, "PBEsol": 0.73, "RPBE": 0.61}, "main_hops": [{"hop": 1, "between_forms": ["C", "D"], "atoms_that_move_A": [["Rh", 1.76], ["Mo", 1.53]], "Rh_at_the_top": {"height_A": 0.97, "neighbours_A": {"Mo": [2.28, 2.39, 2.6, 2.7, 2.77, 2.81, 2.84]}, "next_atom_beyond_those_A": 2.92, "Voronoi_volume_A3": 15.4, "Bader_charge_e": -0.95}, "top_over_its_two_ends_eV": {"r²SCAN": [1.35, 0.31]}, "top_over_the_lowest_form_eV": {"r²SCAN": 1.37}}, {"hop": 2, "between_forms": ["E", "A"], "atoms_that_move_A": [["Mo", 2.67], ["Rh", 2.52], ["Mo", 1.44], ["Mo", 1.16]], "Rh_at_the_top": {"height_A": 0.13, "neighbours_A": {"Mo": [2.36, 2.37, 2.46]}, "next_atom_beyond_those_A": 2.74, "Voronoi_volume_A3": 15.8, "Bader_charge_e": -1.02}, "top_over_its_two_ends_eV": {"r²SCAN": [1.14, 2.81]}, "top_over_the_lowest_form_eV": {"r²SCAN": 2.81}}], "lowest_route_along_[1-10]": {"hops_in_a_repeat": 3, "repeat_A": {"[1-10]": 4.46, "[22-1]": 0.0}, "highest_hop": 1, "migration_barrier_eV": {"r²SCAN": 1.37, "PBEsol": 1.36, "RPBE": 1.34}}, "lowest_route_along_[22-1]": {"hops_in_a_repeat": 6, "repeat_A": {"[1-10]": 2.23, "[22-1]": 4.73}, "highest_hop": 2}}], "result": {"in the perfect crystal": {"carried_in_r²SCAN_by": "Rh in place of Mo, with one Mo vacancy", "activation_energy_eV": {"r²SCAN": 3.88, "PBEsol": 3.7, "RPBE": 3.46}}, "along [1-10]": {"carried_in_r²SCAN_by": "Rh as an interstitial, or on a site beside an interstitial Mo atom", "activation_energy_eV": {"r²SCAN": 2.1, "PBEsol": 2.09, "RPBE": 1.95}}, "along [22-1]": {"carried_in_r²SCAN_by": "Rh in place of Mo, with one Mo vacancy"}, "segregation_energy_eV_negative_if_bound": {"r²SCAN": -1.34, "PBEsol": -1.28, "RPBE": -1.19}, "easiest_top_over_the_lowest_state_in_the_perfect_crystal_eV": {"r²SCAN": 0.76, "PBEsol": 0.81, "RPBE": 0.76}, "easiest_direction_less_the_perfect_crystal_eV": {"r²SCAN": -1.78, "PBEsol": -1.61, "RPBE": -1.51}, "with_the_segregation_energy_counted": {"about": "That difference plus the segregation energy is the change in the activation energy of the flux of Rh, while it's dilute and in equilibrium with the perfect crystal. A strongly bound one soon fills its sites, and then gains less.", "easiest_direction_less_the_perfect_crystal_eV": {"r²SCAN": -3.12, "PBEsol": -2.89, "RPBE": -2.7}, "agreement": "The methods agree on the sign. In r²SCAN, PBEsol and RPBE that flux has a lower activation energy along the boundary. They span 0.42 eV, or 13% of the largest."}, "log10_rates": {"about": "The common logarithm of (kT/h) exp(−E/kT), per second, with that activation energy as E. The prefactor is assumed, and entropies and correlation are left out, so it may be off by a few powers of ten.", "at_100_C": {"easiest direction": {"r²SCAN": -15.5, "PBEsol": -15.3, "RPBE": -13.4, "spread": 2.1}, "perfect crystal": {"r²SCAN": -39.5, "PBEsol": -37.1, "RPBE": -33.8, "spread": 5.7}}, "at_400_C": {"easiest direction": {"r²SCAN": -2.6, "PBEsol": -2.5, "RPBE": -1.5, "spread": 1.1}, "perfect crystal": {"r²SCAN": -15.9, "PBEsol": -14.6, "RPBE": -12.8, "spread": 3.1}}}}, "structures": {"of": "Rh as an interstitial, or on a site beside an interstitial Mo atom, at the boundary, relaxed in r²SCAN", "cell_A": [[8.9117, 0.0, 0.0], [0.0, 9.4523, 0.0], [0.0, 0.0, 27.2938]], "boundary_at_z_A": 13.65, "symbols": "Mo Mo Mo Mo Mo Mo Mo Mo Mo Mo Mo Mo Mo Mo Mo Mo Mo Mo Mo Mo Mo Mo Mo Mo Mo Mo Mo Mo Mo Mo Mo Mo Mo Mo Mo Mo Mo Mo Mo Mo Mo Mo Mo Mo Mo Mo Mo Mo Mo Mo Mo Mo Mo Mo Mo Mo Mo Mo Mo Mo Mo Mo Mo Mo Mo Mo Mo Mo Mo Mo Mo Mo Mo Mo Mo Mo Mo Mo Mo Mo Mo Mo Mo Mo Mo Mo Mo Mo Mo Mo Mo Mo Mo Mo Mo Mo Mo Mo Mo Mo Mo Mo Mo Mo Mo Mo Mo Mo Mo Mo Mo Mo Mo Mo Mo Mo Mo Mo Mo Mo Mo Mo Mo Mo Mo Mo Mo Mo Mo Mo Mo Mo Mo Mo Mo Mo Mo Mo Mo Mo Mo Mo Mo Mo Rh", "lowest_form_A": [[1.11, 3.7, 0.08], [1.11, 1.07, 0.3], [-1.11, 3.19, 1.47], [3.34, 0.53, 25.36], [-1.11, 3.08, 26.03], [5.57, 3.7, 0.08], [5.57, 1.07, 0.3], [3.34, 3.19, 1.47], [7.8, 0.53, 25.36], [3.34, 3.08, 26.03], [3.34, 8.43, 0.08], [3.34, 5.8, 0.3], [1.11, 7.92, 1.47], [5.57, 5.26, 25.36], [1.11, 7.8, 26.03], [7.8, 8.43, 0.08], [7.8, 5.8, 0.3], [5.57, 7.92, 1.47], [10.03, 5.26, 25.36], [5.57, 7.8, 26.03], [3.34, 0.62, 2.08], [1.12, 2.66, 2.85], [1.12, 0.06, 3.54], [3.34, 2.12, 4.33], [1.12, 4.24, 5.03], [1.11, 1.61, 5.79], [-1.11, 3.72, 6.5], [3.34, 1.08, 7.29], [1.11, 3.19, 8.0], [1.11, 0.56, 8.76], [-1.11, 2.66, 9.46], [3.34, 0.0, 10.23], [1.12, 2.14, 11.0], [-1.19, 4.22, 11.57], [3.39, 1.53, 12.33], [1.11, 1.01, 13.73], [2.17, 3.59, 13.73], [3.39, 1.5, 15.16], [-1.2, 4.16, 15.92], [1.12, 2.09, 16.49], [1.12, 4.67, 17.26], [-1.11, 2.59, 18.04], [1.11, 0.48, 18.71], [1.11, 3.1, 19.49], [3.34, 0.99, 20.2], [-1.11, 3.63, 21.0], [1.11, 1.52, 21.7], [1.12, 4.14, 22.45], [3.34, 2.02, 23.16], [-1.11, 4.68, 23.95], [1.12, 2.56, 24.66], [7.8, 0.62, 2.08], [5.57, 2.66, 2.85], [5.57, 0.06, 3.54], [7.8, 2.12, 4.33], [5.57, 4.25, 5.02], [5.57, 1.61, 5.78], [3.34, 3.72, 6.5], [7.8, 1.07, 7.29], [5.57, 3.18, 7.98], [5.57, 0.56, 8.73], [3.34, 2.66, 9.45], [7.8, 0.0, 10.23], [5.57, 2.13, 10.93], [3.45, 4.21, 11.59], [7.74, 1.52, 12.32], [5.58, 0.99, 13.72], [5.42, 3.63, 13.83], [7.74, 1.49, 15.16], [3.44, 4.16, 15.88], [5.57, 2.06, 16.55], [5.57, 4.69, 17.29], [3.34, 2.58, 18.05], [5.57, 0.47, 18.74], [5.57, 3.1, 19.5], [7.8, 0.99, 20.21], [3.34, 3.63, 21.0], [5.57, 1.52, 21.7], [5.57, 4.14, 22.45], [7.8, 2.02, 23.17], [3.34, 4.68, 23.95], [5.57, 2.56, 24.66], [5.57, 5.35, 2.07], [3.34, 7.38, 2.84], [3.34, 4.78, 3.54], [5.57, 6.85, 4.33], [3.34, 8.97, 5.03], [3.34, 6.34, 5.78], [1.12, 8.45, 6.5], [5.57, 5.81, 7.27], [3.34, 7.92, 8.0], [3.34, 5.29, 8.72], [1.11, 7.4, 9.47], [5.57, 4.76, 10.2], [3.33, 6.88, 10.96], [1.11, 8.88, 11.72], [5.58, 6.39, 12.34], [3.38, 5.86, 13.73], [3.35, 8.42, 14.0], [5.58, 6.31, 15.15], [1.11, 8.82, 15.74], [3.33, 6.8, 16.54], [3.34, 9.38, 17.25], [1.11, 7.32, 18.02], [3.34, 5.21, 18.77], [3.34, 7.83, 19.49], [5.57, 5.72, 20.22], [1.12, 8.36, 20.99], [3.34, 6.25, 21.71], [3.34, 8.87, 22.45], [5.57, 6.75, 23.17], [1.11, 9.41, 23.95], [3.34, 7.28, 24.66], [10.03, 5.35, 2.08], [7.8, 7.38, 2.84], [7.8, 4.78, 3.54], [10.03, 6.85, 4.33], [7.8, 8.97, 5.03], [7.8, 6.34, 5.78], [5.57, 8.45, 6.5], [10.03, 5.8, 7.29], [7.8, 7.91, 7.99], [7.8, 5.29, 8.72], [5.57, 7.41, 9.45], [10.03, 4.75, 10.25], [7.8, 6.87, 10.96], [5.56, 8.89, 11.66], [10.02, 6.33, 12.37], [7.7, 5.82, 13.74], [7.8, 8.38, 13.97], [10.01, 6.24, 15.13], [5.57, 8.83, 15.8], [7.8, 6.79, 16.55], [7.8, 9.38, 17.25], [5.57, 7.33, 18.04], [7.8, 5.21, 18.77], [7.8, 7.83, 19.5], [10.03, 5.72, 20.21], [5.57, 8.36, 21.0], [7.8, 6.25, 21.71], [7.8, 8.87, 22.45], [10.02, 6.75, 23.16], [5.57, 9.41, 23.95], [7.8, 7.28, 24.66], [-0.17, 3.44, 13.74]], "top_of_the_easiest_route_A": [[1.11, 3.7, 0.08], [1.11, 1.07, 0.3], [-1.11, 3.19, 1.47], [3.34, 0.53, 25.36], [-1.11, 3.08, 26.03], [5.57, 3.7, 0.08], [5.57, 1.07, 0.3], [3.34, 3.19, 1.47], [7.8, 0.53, 25.36], [3.34, 3.08, 26.03], [3.34, 8.43, 0.08], [3.34, 5.8, 0.3], [1.11, 7.92, 1.47], [5.57, 5.26, 25.36], [1.11, 7.8, 26.03], [7.8, 8.43, 0.08], [7.8, 5.8, 0.3], [5.57, 7.92, 1.47], [10.03, 5.26, 25.36], [5.57, 7.8, 26.03], [3.32, 0.63, 2.07], [1.09, 2.66, 2.85], [1.07, 0.06, 3.54], [3.29, 2.13, 4.33], [1.05, 4.26, 5.03], [1.04, 1.63, 5.78], [-1.2, 3.74, 6.5], [3.24, 1.1, 7.28], [1.01, 3.2, 7.99], [1.0, 0.59, 8.71], [-1.24, 2.71, 9.46], [3.2, 0.06, 10.23], [0.99, 2.21, 10.96], [-1.24, 4.2, 11.68], [3.24, 1.69, 12.38], [1.18, 3.7, 14.06], [3.42, 1.53, 15.13], [-1.01, 4.1, 15.78], [1.23, 2.05, 16.52], [1.21, 4.64, 17.25], [-1.01, 2.58, 18.03], [1.23, 0.45, 18.74], [1.2, 3.08, 19.49], [3.42, 0.97, 20.21], [-1.04, 3.62, 21.0], [1.17, 1.51, 21.7], [1.16, 4.13, 22.45], [3.38, 2.01, 23.16], [-1.09, 4.67, 23.95], [1.13, 2.55, 24.66], [7.78, 0.63, 2.07], [5.54, 2.66, 2.85], [5.53, 0.06, 3.54], [7.74, 2.13, 4.33], [5.51, 4.26, 5.03], [5.49, 1.63, 5.79], [3.26, 3.74, 6.5], [7.7, 1.1, 7.27], [5.47, 3.21, 8.0], [5.45, 0.58, 8.74], [3.23, 2.7, 9.47], [7.6, 0.07, 10.2], [5.44, 2.17, 10.99], [3.27, 4.22, 11.7], [7.66, 1.66, 12.36], [5.59, 0.99, 13.76], [5.55, 3.62, 13.92], [7.87, 1.58, 15.11], [3.44, 4.09, 15.76], [5.68, 2.06, 16.56], [5.68, 4.64, 17.25], [3.44, 2.56, 18.03], [5.67, 0.47, 18.78], [5.66, 3.08, 19.5], [7.88, 0.98, 20.22], [3.41, 3.62, 20.99], [5.63, 1.51, 21.71], [5.62, 4.13, 22.45], [7.84, 2.02, 23.17], [3.37, 4.68, 23.95], [5.59, 2.55, 24.66], [5.55, 5.35, 2.08], [3.31, 7.39, 2.85], [3.3, 4.79, 3.54], [5.52, 6.86, 4.33], [3.28, 8.98, 5.02], [3.27, 6.35, 5.79], [1.03, 8.46, 6.49], [5.48, 5.82, 7.29], [3.24, 7.93, 7.98], [3.24, 5.3, 8.74], [0.98, 7.4, 9.41], [5.46, 4.77, 10.26], [3.19, 6.85, 10.91], [0.74, 8.98, 11.5], [5.48, 6.39, 12.41], [3.36, 5.72, 13.74], [2.5, -1.0, 12.96], [5.7, 6.2, 15.18], [1.24, 8.85, 15.77], [3.44, 6.7, 16.62], [3.47, 9.37, 17.26], [1.23, 7.29, 18.04], [3.44, 5.16, 18.76], [3.43, 7.8, 19.5], [5.65, 5.7, 20.22], [1.19, 8.34, 21.0], [3.4, 6.23, 21.71], [3.39, 8.86, 22.46], [5.61, 6.74, 23.17], [1.14, 9.4, 23.95], [3.36, 7.28, 24.66], [10.0, 5.35, 2.08], [7.77, 7.39, 2.85], [7.76, 4.79, 3.54], [9.97, 6.86, 4.33], [7.73, 8.98, 5.02], [7.72, 6.35, 5.79], [5.48, 8.46, 6.5], [9.93, 5.82, 7.28], [7.68, 7.93, 7.98], [7.68, 5.3, 8.74], [5.44, 7.42, 9.47], [9.9, 4.75, 10.21], [7.64, 6.88, 10.96], [5.41, 8.93, 11.68], [9.9, 6.26, 12.32], [7.78, 5.74, 13.73], [7.98, 8.37, 13.98], [10.11, 6.28, 15.11], [5.93, 8.88, 15.96], [7.95, 6.76, 16.55], [7.97, 9.39, 17.28], [5.7, 7.3, 18.06], [7.9, 5.18, 18.74], [7.9, 7.8, 19.51], [10.1, 5.7, 20.21], [5.64, 8.34, 21.0], [7.86, 6.23, 21.71], [7.85, 8.86, 22.45], [10.07, 6.74, 23.17], [5.6, 9.4, 23.96], [7.82, 7.28, 24.66], [1.06, 1.11, 13.71], [4.04, 8.26, 14.62]]}, "notes_on_the_results": {"doubts": ["For Rh as an interstitial, or on a site beside an interstitial Mo atom, at the boundary: its highest hop along [22-1] moves 4 atoms at once, by 7.8 Å in all, in a cell only 8.9 Å wide, so its barrier may depend on that width."]}, "run_times": ["search for forms and paths on the learned potential PET-MAD, 29 runs (127 to 145 atoms): 1 to 4,445 s each on 8 vCPUs (AMD EPYC 9755).", "search for forms and paths on the learned potential PET-MAD, 2 runs (143 to 145 atoms): 3,350 to 8,869 s each on 16 vCPUs (AMD EPYC 9755).", "force constants on the learned potential PET-MAD, from which DFT's optimiser starts, 23 runs (143 to 145 atoms): 48 to 213 s each on 8 vCPUs (AMD EPYC 9755).", "r²SCAN relaxations of forms, paths and saddles in the DFT code, 29 runs (143 to 145 atoms): 19 to 241 s each on one H100.", "r²SCAN single point, with a search for lower electronic states, in the DFT code, 29 runs (127 to 145 atoms): 34 to 69 s each on one H100.", "PBEsol stresses of the perfect crystal, for its lattice, in the DFT code (1 atoms): 5 s on 16 vCPUs (AMD EPYC).", "PBEsol single point, with a search for lower electronic states, in the DFT code, 15 runs (127 to 145 atoms): 22 to 33 s each on one H100.", "RPBE stresses of the perfect crystal, for its lattice, in the DFT code (1 atoms): 4 s on 16 vCPUs (AMD EPYC).", "RPBE single point, with a search for lower electronic states, in the DFT code, 15 runs (127 to 145 atoms): 19 to 30 s each on one H100.", "r²SCAN single point, with a search for lower electronic states, in the DFT code (144 atoms): 53 s on one H200.", "r²SCAN relaxations of forms, paths and saddles in the DFT code, 5 runs (127 to 128 atoms): 429 to 1,206 s each on 8 vCPUs (AMD EPYC 9755).", "r²SCAN single point, with a search for lower electronic states, in the DFT code (128 atoms): 265 s on 16 vCPUs (AMD EPYC).", "PBEsol single point, with a search for lower electronic states, in the DFT code (128 atoms): 26 s on one H200.", "RPBE single point, with a search for lower electronic states, in the DFT code (128 atoms): 15 s on one H200."]}